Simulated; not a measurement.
{"fragment": "COH", "formula": "CHO", "face": "tetragonal MoSi₂(112)", "about": "Part of a network of reactions for the thermal atomic layer deposition of MoSi2 on itself. The slab was cut from the crystal at rev-vdW-DF2's lattice (a = 3.215, c = 7.867 Å), and is 8.3 Å thick, with its lowest 57% of atoms held and Si outermost. In rev-vdW-DF2 it had the lowest surface energy of 19 endings of 9 low-index faces that aren't polar, each in its smallest cell, at chemical potentials midway between those of the film's equilibria with its two neighbouring solids. In rev-vdW-DF2's tests of this slab with Cl, CO and an adatom, a finer k-mesh than the energies' moved an energy of adsorption by up to 0.02 eV (1.8%), a wider cell (where the site was the same) by 0.03 eV (2.3%), and more held layers by 0.09 eV (7.4%), where the percentages are of those energies' mean size. Its outer atoms shift off their symmetric places, in patterns that lie within 0.02 eV a cell of one another. The film is taken to be this form of the crystal, though it may grow in another, or be amorphous.", "method": "Plane-wave PAW DFT. rev-vdW-DF2 made the structures and vibrations, from starts that learned potentials proposed, and r²SCAN+rVV10, optB88-vdW and RPBE are single points on those structures. optB88-vdW is close kin to rev-vdW-DF2, so their agreement shows little, and RPBE has no dispersion, so it binds large fragments too weakly. A star marks what is adsorbed. Each fragment is alone in its cell on a clean face, where a film that grows is crowded and rough. Energies are electronic, with no zero-point energy unless they say so. The slab is Mo24Si60, with its lowest 48 atoms held, in a cell of 1.24 nm² by 25 Å, with a dipole correction. Its k-mesh is 2×2 shifted for structures and 3×3 for energies, which are extrapolated from a Gaussian smearing of 0.2 eV. Each energy had a search for lower electronic states. rev-vdW-DF2's also tested for a magnet, and the other methods have spin only where it found one. Free molecules and solids were relaxed in rev-vdW-DF2 too, in cells and meshes of their own, and each method has one cutoff for them and the slab. Atoms count as bonded within 1.22 times the sum of their covalent radii plus 0.1 Å, and hollows of different stacking aren't told apart. Wavenumbers are with the slab held still, so by the reduced mass the stretch of a bond to one of its atoms is too low, by up to about half where that atom is much the lighter.", "search": "The learned potential PET-MAD relaxed 40 starts, which were made by docking it at random sites. It then tried 16 changes to the lowest. Another learned potential relaxed 96 more starts. DFT relaxed 4 of the proposed structures.", "known_errors": ["Against 9 binding energies of H, O and small molecules on Ru, Rh and Ir, derived from measurements, the mean absolute error was 0.33 eV (29% of the mean size) in rev-vdW-DF2, 0.49 (43%) in r²SCAN+rVV10, 0.33 (29%) in optB88-vdW and 0.29 (25%) in RPBE. In rev-vdW-DF2, all of them were too strong. RPBE's error is mostly that of NH₃ and two alkanes, which it binds too weakly or not at all. In rev-vdW-DF2, 7 differences between them of over 0.2 eV (0.61 on average) were 25% off, and 100% had the right sign. So rev-vdW-DF2 missed our pass mark (0.2 eV and 25%, with differences under 50% off and 85% right in sign). Trends between faces are barely tested. No measured case had a halogen, a precursor or a large ligand, or was on Mo or a compound.", "A random 75 early fragments were searched again, about three times as hard and from another seed. In rev-vdW-DF2 that found a state over 0.1 eV lower (3% of a mean formation energy) in 6 of them, by at most 0.8 eV. The larger ones among them had had about 50 to 65 starts on PET-MAD, where later ones have 112."], "first_starts_that_became_something_else_on_PET-MAD": {"CO* + H*": 1, "OH* + C*": 1}, "formation_energy_eV": {"reaction": "CH4(g) + H2O(g) → COH* + 2.5 H2(g)", "rev-vdW-DF2": 1.87, "r²SCAN+rVV10": 2.05, "optB88-vdW": 1.83, "RPBE": 2.44, "range": "0.61 eV, 30% of their mean size (0.22 eV without RPBE)", "signs": "agree"}, "in_rev-vdW-DF2": {"bonded": "C to 1 Mo and 2 Si", "bonds_to_the_slab_Å": {"C1–Si(s)": [1.85, 1.87], "C1–Mo(s)": [2.37]}, "own_bonds_Å": {"C1–O2": 1.38, "O2–H3": 0.98}, "bader_charge_e": -1.5, "bader_charges_e": {"C1": -1.01, "O2": -1.04, "H3": 0.55}, "work_function_eV": {"clean": 4.58, "with_it": 4.56}, "d_band_centre_of_the_bonded_atoms_when_clean_eV": -0.28, "largest_move_of_a_slab_atom_Å": 0.53, "wavenumbers_cm-1": "126 195 325 355 385 678 1076 1258 3585", "poses_and_their_eV_above_it_on_the_structures_mesh": [["C to 1 Mo and 2 Si", 0.0], ["C to 1 Mo and 2 Si", 0.04]], "structure_Å": "C1 0.00 0.00 0.67; O2 -0.34 -0.30 1.98; H3 -1.31 -0.38 2.05; Mo(s) -0.09 -1.53 -1.14; Si(s) -1.05 0.98 -0.49; Si(s) 1.78 -0.01 0.11"}, "run_times": ["a search for a fragment's poses with the learned potential PET-MAD (87 atoms): 354 s on 16 vCPUs (AMD EPYC).", "relaxations with a learned potential, and not DFT (87 atoms): 12 s on one shared H100.", "rev-vdW-DF2 relaxation of a slab, 5 runs (84 to 87 atoms): 23 to 138 s each on 16 vCPUs (AMD EPYC).", "rev-vdW-DF2 single point on a slab, with a search for lower electronic states, 3 runs (84 to 87 atoms): 16 to 268 s each on 16 vCPUs (AMD EPYC).", "r²SCAN+rVV10 single point on a slab, with a search for lower electronic states, 2 runs (84 to 87 atoms): 92 to 133 s each on 16 vCPUs (AMD EPYC).", "optB88-vdW single point on a slab, with a search for lower electronic states, 2 runs (84 to 87 atoms): 29 to 62 s each on 16 vCPUs (AMD EPYC).", "RPBE single point on a slab, with a search for lower electronic states, 2 runs (84 to 87 atoms): 37 to 41 s each on 16 vCPUs (AMD EPYC).", "rev-vdW-DF2 force constants of an adsorbate by finite differences in the DFT code (87 atoms): 361 s on 16 vCPUs (AMD EPYC)."]}